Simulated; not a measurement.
{"formula": "C7H14ClNO6", "space_group": "P-1", "property": "spin–orbit splittings at the band edges", "method": {"name": "r²SCAN with spin–orbit coupling", "program": "dft", "known_error": "In our tests on 11 semiconductors with no atom heavier than tellurium, r²SCAN's split-off energies were typically 5% under the measured ones (in Carrier and Wei, arXiv:cond-mat/0403409), while its gaps are usually too narrow, and its spin splittings have had only one test against measurement (Sakano et al., arXiv:1205.3005)."}, "notes": ["The bands, and so the gap, were made self-consistent with spin–orbit coupling, with no atom moved.", "The crystal has an inversion, which with time reversal keeps every level twofold, so no band's spins are split.", "Coordinates of k are in the reciprocal axes of the conventional cell.", "The remaining notes are on the crystal's structure and ground state.", "In a crystal of molecules, the gap in r²SCAN+rVV10 was typically 35 to 45% narrower than by G₀W₀ in our tests."], "structure": {"cell": {"a": 6.026, "b": 7.576, "c": 12.081, "alpha": 71.95, "beta": 85.87, "gamma": 84.57}, "sites": [["C", "2i", 0.0267, 0.0668, 0.2763], ["C", "2i", 0.1609, 0.8798, 0.2965], ["C", "2i", 0.1985, 0.3123, 0.9839], ["C", "2i", 0.2646, 0.1888, 0.102], ["C", "2i", 0.2652, 0.8511, 0.1837], ["C", "2i", 0.3303, 0.8479, 0.3909], ["C", "2i", 0.4747, 0.2409, 0.1404], ["H", "2i", 0.0431, 0.2736, 0.9602], ["H", "2i", 0.0765, 0.2599, 0.5774], ["H", "2i", 0.0849, 0.6015, 0.3561], ["H", "2i", 0.1791, 0.4563, 0.9844], ["H", "2i", 0.2262, 0.3645, 0.7218], ["H", "2i", 0.2216, 0.6671, 0.6785], ["H", "2i", 0.2447, 0.874, 0.4676], ["H", "2i", 0.331, 0.2999, 0.9201], ["H", "2i", 0.4024, 0.7044, 0.4131], ["H", "2i", 0.4485, 0.3816, 0.147], ["H", "2i", 0.392, 0.7647, 0.9248], ["H", "2i", 0.4616, 0.5779, 0.6606], ["H", "2i", 0.465, 0.9398, 0.3624], ["H", "2i", 0.4757, 0.8526, 0.7754], ["O", "2i", 0.0777, 0.2047, 0.1822], ["O", "2i", 0.1257, 0.9125, 0.6571], ["O", "2i", 0.1645, 0.2359, 0.7398], ["O", "2i", 0.2951, 1.0021, 0.0931], ["O", "2i", 0.312, 0.5492, 0.6949], ["O", "2i", 0.3115, 0.6982, 0.1745], ["N", "2i", 0, 0.7353, 0.3418], ["Cl", "2i", 0.2262, 0.3349, 0.4167]], "relaxed_in": "r²SCAN+rVV10", "starting_structure": "a measured one from the Crystallography Open Database"}, "values": {"r²SCAN_gap_without_the_coupling_eV": 4.38, "r²SCAN_gap_with_the_coupling_eV": 4.38, "valence_top_at": "near k = (0.5, 0.13, −0.17)", "conduction_bottom_at": "near k = (0.46, 0.54, 0.33)", "valence_spin_splitting_meV": 0, "valence_spin_splitting_coefficient_α_eV_Å": 0, "conduction_spin_splitting_meV": 0, "conduction_spin_splitting_coefficient_α_eV_Å": 0}, "ground_state": {"method": "r²SCAN+rVV10", "program": "dft", "energy_above_hull_meV_per_atom": 231, "magnetic_order": "none"}, "notes_on_the_results": {"notes": ["Without the coupling, neither edge is a threefold level that lies clear of the other bands, so no split-off energy is given.", "The remaining notes are on the crystal's structure and ground state.", "Its volume ends 5% smaller than in the measured structure from which it began. The calculation leaves out thermal and zero-point expansion."]}, "run_times": {"this_property": ["r²SCAN single point, 2 runs (58 atoms): 8 s (24 k-points) and 17 s (84 k-points) on 16 vCPUs (AMD EPYC).", "r²SCAN single point with band energies, 3 runs (58 atoms, 24 k-points): from 10 s (bands at 15 k-points) to 22 s (bands at 105 k-points) on 16 vCPUs (AMD EPYC), summing to 46 s.", "r²SCAN+SOC single point with band energies (58 atoms, 24 k-points, with a search for the band edges over many further k-points): 30 s on 16 vCPUs (Intel Xeon).", "Together these used 27 vCPU-minutes."]}}